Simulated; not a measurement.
{"material": "A monolayer of AlInSe₃ (Se–Al–Se–In–Se from the bottom), of α-In₂Se₃'s type", "series": ["Monolayers of α-In₂Se₃'s type, with X–Al–X–In–X from the bottom: the element X changes", "Monolayers of α-In₂Se₃'s type, with Se–X–Se–In–Se from the bottom: the element X changes", "Monolayers of α-In₂Se₃'s type, with Se–Al–Se–X–Se from the bottom: the element X changes", "Monolayers of α-In₂Se₃'s type, with Se–Al–X–In–Se from the bottom: the element X changes"], "method": "Plane-wave PAW DFT in VASP, with static nuclei and a dipole correction, for a free-standing layer. It's relaxed in r²SCAN+rVV10 at 500 eV and 9×9 k-points, and everything is relaxed again in each of r²SCAN, PBEsol and LDA. In PBEsol and LDA, in which some of its forms have small gaps, the energies of its path and forms are instead from single points on those structures, with 18×18 k-points. The polar form's lattice is relaxed. HSE06 gives single points on the r²SCAN+rVV10 structures, at 350 eV and 6×6 k-points. The RPA is a single point on PBEsol's orbitals at the r²SCAN+rVV10 structures, at 350 eV and 6×6 k-points in a cell 18 Å high, extrapolated from a response of up to 150 eV, without its long-wave term. Levels are generalised Kohn–Sham ones, on the mesh and the lines of symmetry, or for HSE06 on its mesh and at the main method's edges and valleys. Spin–orbit coupling is left out unless it's named, and starts with spin were tried in r²SCAN+rVV10. The layer's type of structure is assumed, and it may never have been made in that form. The polar form is tested by shaking it and relaxing it again without symmetry, in one cell. A reversal is the same in every cell, on the polar form's lattice. Its path is a climbing-image elastic band without symmetry, by way of the lowest of several forms that lie midway between the polarities. Any other of those that lies under that band's top gets a band too, and the lowest top, to within 1%, is the barrier. It's tested for a lower way beside it, by its curvatures or, if it's a midway form, by a shake. HSE06's barrier is the summit of a curve through its energies and slopes at every point of r²SCAN+rVV10's path, and not its own saddle's. The RPA's is only the highest of its energies at the summits and wells of r²SCAN+rVV10's path, and not its own saddle's. Real layers switch by nuclei and moving walls, so the barrier gives no coercive field or Curie temperature. The FFT grids are set by hand, so that compared runs share them, and VASP warns wherever one is under its accurate size.", "definitions": "The cell is hexagonal, with 5 atoms. In the polar form the planes are stacked as AbBcA from the bottom, so that the lower metal is fourfold and the upper one sixfold, and reversal swaps those. The polar shift is the middle anion's height over the metals' mean. A metal counts as sixfold if its second distance to that anion is under 1.38 times its first, unless both metals' are over 1.3 times and they have slid over 0.3 of the lattice constant from the stacking AbCaB. The potential's step is the electrostatic potential in the vacuum above less that below, and so is positive where the dipole points up. An electron's vacuum level is that much higher below than above. The polarisation is the dipole per area, which is ε₀ times the step. The barrier is the top of the path over the polar form, with that form's lattice held.", "known_errors": ["Against measurements, r²SCAN+rVV10's mean absolute error, as a share of their mean, is 0.4% for lattice constants (16 values; 8% in changes between like cases, with 15 of 16 the right way; mark met); 21% for polar displacements in the types of NbOI₂ and CuInP₂S₆ (8 values, mostly too low; 33% in changes between like cases, with 5 of 5 the right way; mark missed); 5% for the metals' pairing in NbOI₂'s type (3 values, mostly too high; 16% in changes between like cases, with 3 of 3 the right way; mark met); and it's right on whether one cell is polar, antipolar or centred for 17 of 17 compounds (mark met). The marks are our own, and were set beforehand. Nearly all those measurements are of bulk crystals, and some at room temperature. They don't include the lattices of SnS, SnSe, GeS or GeSe, on which the methods differ far more.", "Polarisations and barriers weren't checked against measurements. In an early sample of these monolayers, r²SCAN+rVV10's barriers differ from the RPA's by 4.6% (4 cases, mostly above, and 8% at worst). A barrier depends steeply on the lattice. Repeats with other shakes and four times the search found no lower form, and moved the relaxed barriers by up to 0.2 meV a cell in SnS, GeSe and In₂Se₃, and 2.5 meV (0.9%) in CuInP₂S₆.", "In an early sample, Quantum ESPRESSO differs from VASP by 0.1% (2 cases, mostly below, and 0.8% at worst) in the polarisation, and 3.0% (2 cases, and 47% at worst) in the barrier. Each such percentage is the sum of the differences' sizes over the sum of the values'. A later case can differ by more than the sample's worst.", "Band edges and gaps weren't checked against measurements. These methods' gaps, HSE06's included, are usually under a free layer's quasiparticle gap."], "verdict": {"r²SCAN+rVV10": "The polar form is a local minimum.", "r²SCAN": "The polar form is a local minimum.", "PBEsol": "The polar form is a local minimum.", "LDA": "The polar form is a local minimum.", "methods_agree_on_whether_it_has_a_stable_polar_form": "yes", "lower_forms": "Another form, listed below or met on the path of reversal, lies under it by at least 4 meV a cell in r²SCAN+rVV10, 4 meV a cell in r²SCAN, 7 meV a cell in PBEsol and 16 meV a cell in LDA."}, "form_relaxed_from_a_polar_start": {"r²SCAN+rVV10": {"lattice_A": [3.913], "thickness_A": 6.44, "polar_shift_A": 0.275}, "r²SCAN": {"lattice_A": [3.93], "thickness_A": 6.43, "polar_shift_A": 0.275}, "PBEsol": {"lattice_A": [3.905], "thickness_A": 6.46, "polar_shift_A": 0.294}, "LDA": {"lattice_A": [3.873], "thickness_A": 6.42, "polar_shift_A": 0.294}, "r²SCAN+rVV10_bonds_A": ["Al: 1 Se at 2.30, 3 Se at 2.49", "In: 3 Se at 2.64, 3 Se at 2.85"], "polarisation_pC_per_m": {"r²SCAN+rVV10": -13.85, "r²SCAN": -13.62, "PBEsol": -12.42, "LDA": -12.71, "HSE06": -13.86}, "potential's_step_V": {"r²SCAN+rVV10": -1.564, "r²SCAN": -1.538, "PBEsol": -1.403, "LDA": -1.436, "HSE06": -1.566}, "gap_eV": {"r²SCAN+rVV10": 1.522, "r²SCAN": 1.522, "PBEsol": 1.004, "PBEsol with spin–orbit coupling": 0.886, "LDA": 0.983, "HSE06": 1.816}, "valence_and_conduction_edges_against_the_vacuum_above_eV": {"r²SCAN+rVV10": [-6.53, -5.008], "r²SCAN": [-6.55, -5.028], "PBEsol": [-6.161, -5.157], "PBEsol with spin–orbit coupling": [-6.032, -5.146], "LDA": [-6.311, -5.328], "HSE06": [-6.775, -4.959]}, "their_places": {"r²SCAN+rVV10": ["0.12 of the way from Γ to M", "Γ"], "PBEsol with spin–orbit coupling": ["Γ", "Γ"], "HSE06": ["0.12 of the way from Γ to M", "Γ"]}}, "reversed_form_on_the_same_lattice": {"energy_meV_per_cell": {"r²SCAN+rVV10": 193.9, "r²SCAN": 199.4, "PBEsol": 16.2, "LDA": 19.5, "HSE06": 109.5}, "potential's_step_V": {"r²SCAN+rVV10": 1.553, "r²SCAN": 1.549, "PBEsol": 1.442, "LDA": 1.467, "HSE06": 1.609}, "r²SCAN+rVV10_bonds_A": ["Al: 3 Se at 2.54, 3 Se at 2.72", "In: 1 Se at 2.52, 3 Se at 2.61"], "gap_eV": {"r²SCAN+rVV10": 1.792, "r²SCAN": 1.749, "PBEsol": 1.374, "PBEsol with spin–orbit coupling": 1.349, "LDA": 1.35, "HSE06": 2.178}, "valence_and_conduction_edges_against_the_vacuum_above_eV": {"r²SCAN+rVV10": [-5.492, -3.7], "r²SCAN": [-5.463, -3.714], "PBEsol": [-5.259, -3.886], "PBEsol with spin–orbit coupling": [-5.228, -3.88], "LDA": [-5.409, -4.058], "HSE06": [-5.732, -3.554]}, "their_places": {"r²SCAN+rVV10": ["K", "Γ"], "PBEsol with spin–orbit coupling": ["0.33 of the way from Γ to M", "Γ"], "HSE06": ["0.33 of the way from Γ to M", "Γ"]}}, "other_forms'_energies_on_that_lattice_meV_per_cell": {"with sixfold metals and the middle anion centred (AbCaB)": {"r²SCAN+rVV10": 335.28, "r²SCAN": 392.61, "PBEsol": 146.72, "LDA": 132.5, "HSE06": 353.05}, "polar, but stacked as AbBaC": {"r²SCAN+rVV10": -3.56, "r²SCAN": -3.71, "PBEsol": -2.35, "LDA": -2.39}, "with sixfold metals and the middle anion off-centre": {"PBEsol": 42.7, "LDA": 33.73}}, "other_forms'_energies_on_their_own_lattices_meV_per_cell": {"with sixfold metals and the middle anion centred (AbCaB)": {"r²SCAN+rVV10": 248.8, "r²SCAN": 302.71, "PBEsol": 61.1, "LDA": 49.8}, "with sixfold metals and the middle anion off-centre": {"r²SCAN+rVV10": 140.78, "r²SCAN": 178.52, "PBEsol": -7.42, "LDA": -16.05}, "polar, but stacked as AbBaC": {"r²SCAN+rVV10": -3.58, "r²SCAN": -3.73, "PBEsol": -2.4, "LDA": -2.45}, "with the polarity reversed": {"r²SCAN+rVV10": 171.83, "r²SCAN": 177.87, "PBEsol": -4.84, "LDA": -2.1}}, "reversal_with_the_lattice_held": {"barrier_meV_per_cell": {"r²SCAN+rVV10": 255.85, "r²SCAN": 279.25, "PBEsol": 93.39, "LDA": 94.41, "HSE06": 212.64, "RPA@PBEsol": 212.01}, "barrier_back_from_the_reversed_form_meV_per_cell": {"r²SCAN+rVV10": 61.92, "r²SCAN": 79.83, "PBEsol": 77.16, "LDA": 74.96}, "methods_agree_that_the_top_is_above_the_polar_form": "yes", "route": {"r²SCAN+rVV10": "Relaxed along its whole length. On part of it both metals are sixfold.", "r²SCAN": "Relaxed along its whole length. On part of it both metals are sixfold.", "PBEsol": "Relaxed along its whole length. On part of it both metals are sixfold.", "LDA": "Relaxed along its whole length. On part of it both metals are sixfold."}, "r²SCAN+rVV10_path": {"distance_over_all_atoms_A": [0.0, 0.35, 0.71, 1.07, 1.43, 1.8, 2.16, 2.45, 2.84, 3.25, 3.64, 4.0, 4.36, 4.73], "energy_meV_per_cell": [0.0, 9.8, 34.3, 67.1, 102.5, 137.3, 172.8, 212.5, 255.7, 255.9, 246.1, 224.7, 203.2, 193.9], "HSE06_energy_meV_per_cell": [0.0, 9.0, 31.4, 61.3, 92.8, 122.0, 151.2, 183.6, 212.6, 199.2, 176.3, 147.1, 120.5, 109.5], "polar_shift_A": [0.28, 0.27, 0.24, 0.19, 0.13, 0.06, -0.02, -0.1, -0.22, -0.32, -0.4, -0.46, -0.49, -0.5], "potential's_step_V": [-1.56, -1.54, -1.45, -1.31, -1.12, -0.87, -0.52, -0.17, 0.57, 1.04, 1.3, 1.44, 1.52, 1.55], "bonds_at_the_top_A": ["Al: 1 Se at 2.47, 2 Se at 2.57, 1 Se at 2.66, 1 Se at 2.68, 1 Se at 3.05", "In: 1 Se at 2.54, 1 Se at 2.59, 2 Se at 2.63, 2 Se at 3.75"], "largest_force_left_at_the_top_eV_per_A": 0.018}}, "other_forms_in_larger_cells": {"search": "The learned potential PET-MAD relaxed 96 shaken starts in cells of 1×1, 2×1, 1×2, 3×1 and 2×2, on the polar form's lattice. r²SCAN+rVV10 then roughly relaxed its lowest other forms, which can lead back to one that is listed above.", "r²SCAN+rVV10": [{"cell": "1×1", "energy_over_the_polar_form_meV_per_cell": -3.0, "space_group_within_0.1_A": "P3m1", "size_of_its_step_V": 1.54, "thickness_A": 6.44}, {"cell": "2×2", "energy_over_the_polar_form_meV_per_cell": 65.0, "space_group_within_0.1_A": "Cm", "size_of_its_step_V": 0.07, "thickness_A": 6.97}]}, "r²SCAN+rVV10_structure_relaxed_from_a_polar_start": {"cell_A": [[3.3885, -1.9563, 0.0], [3.3885, 1.9563, 0.0], [0.0, 0.0, 21.0]], "fractional_positions": {"Se": "0.0000 0.0000 0.3466; 0.3333 0.3333 0.5054; 0.0000 0.0000 0.6532", "Al": "0.3333 0.3333 0.3961", "In": "0.6667 0.6667 0.5885"}}, "run_times": ["r²SCAN+rVV10 relaxation in VASP, 9 runs (5 atoms): 151 to 472 s each on 8 vCPUs (AMD EPYC, Intel Xeon).", "r²SCAN+rVV10 single point and bands in VASP, 2 runs (5 atoms): 116 to 126 s each on 16 vCPUs (Intel Xeon).", "r²SCAN+rVV10 relaxation in VASP, 13 runs (5 atoms): 131 to 2,115 s each on 16 vCPUs (AMD EPYC, Intel Xeon).", "r²SCAN+rVV10 elastic band in VASP (5 atoms): 1,923 s on 32 vCPUs (AMD EPYC).", "r²SCAN relaxation in VASP, 8 runs (5 atoms): 66 to 508 s each on 8 vCPUs (AMD EPYC, Intel Xeon).", "r²SCAN single point and bands in VASP, 2 runs (5 atoms): 65 to 92 s each on 16 vCPUs (AMD EPYC).", "r²SCAN relaxation in VASP, 11 runs (5 atoms): 437 to 1,812 s each on 16 vCPUs (AMD EPYC, Intel Xeon).", "r²SCAN elastic band in VASP, 2 runs (5 atoms): 660 to 1,883 s each on 32 vCPUs (AMD EPYC).", "PBEsol relaxation in VASP, 18 runs (5 atoms): 38 to 1,500 s each on 8 vCPUs (AMD EPYC, Intel Xeon).", "PBEsol single point and bands in VASP, 2 runs (5 atoms): 42 to 67 s each on 8 vCPUs (AMD EPYC, Intel Xeon).", "PBEsol single point and bands with spin–orbit coupling in VASP, 2 runs (5 atoms): 136 to 176 s each on 16 vCPUs (AMD EPYC).", "PBEsol elastic band in VASP (5 atoms): 810 s on 32 vCPUs (AMD EPYC).", "PBEsol single points in VASP, 8 runs (5 atoms): 36 to 53 s each on 8 vCPUs (Intel Xeon).", "PBEsol single points in VASP, 20 runs (5 atoms): 54 to 162 s each on 16 vCPUs (AMD EPYC, Intel Xeon).", "LDA relaxation in VASP, 18 runs (5 atoms): 41 to 997 s each on 8 vCPUs (AMD EPYC, Intel Xeon).", "LDA single point and bands in VASP, 2 runs (5 atoms): 52 to 56 s each on 8 vCPUs (AMD EPYC).", "LDA elastic band in VASP (5 atoms): 858 s on 32 vCPUs (AMD EPYC).", "LDA single points in VASP, 8 runs (5 atoms): 32 to 47 s each on 8 vCPUs (Intel Xeon).", "LDA single points in VASP, 20 runs (5 atoms): 60 to 169 s each on 16 vCPUs (AMD EPYC, Intel Xeon).", "HSE06 single point in VASP, 17 runs (5 atoms): 83 to 400 s each on 32 vCPUs (AMD EPYC, Intel Xeon).", "r²SCAN+rVV10 single points with spin in VASP (5 atoms): 468 s on 16 vCPUs (AMD EPYC).", "r²SCAN+rVV10 single points with spin in VASP (5 atoms): 309 s on 8 vCPUs (Intel Xeon).", "a search for other forms with the learned potential PET-MAD (20 atoms): 136 s on 16 vCPUs (AMD EPYC).", "r²SCAN+rVV10 single points in VASP, 2 runs (5 atoms): 70 to 373 s each on 8 vCPUs (AMD EPYC, Intel Xeon).", "r²SCAN+rVV10 relaxation in VASP (20 atoms): 664 s on 32 vCPUs (AMD EPYC).", "r²SCAN+rVV10 single points in VASP (20 atoms): 190 s on 16 vCPUs (AMD EPYC).", "RPA single point on PBEsol's orbitals in VASP, 3 runs (5 atoms): 1,615 to 3,538 s each on 32 vCPUs (AMD EPYC, Intel Xeon)."]}